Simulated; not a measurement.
{"formula": "BaCuAsS3", "space_group": "Pbam", "property": "relaxed structure and formation energy", "method": {"name": "r²SCAN", "program": "dft", "known_error": "On compounds other than oxides and halides in our tests, it missed measured formation enthalpies by 0.06 eV per atom and volumes by 1.6% on average. Its competing phases and elements may have used any of our builds. Put on one zero, their energies agreed within 0.13 meV per atom in nine of ten, but about one magnetic run in fifty ended in another state."}, "notes": ["A learned potential took the relaxation's first steps, and DFT finished it. No distortion of lower symmetry was looked for, except any that an order of spins or orbitals brings, so the crystal may be unstable against one.", "The hull is built from a list of measured and predicted phases of these elements, in the same method. Most of those were relaxed by a learned potential and then loosely by DFT, which in a few left the potential's cell as it was.", "In our tests the cohesive energies of 22 transition metals missed by 0.4 eV per atom on average, and a compound carries its elements' errors in proportion.", "A label such as Ba1 counts that element's sites, in the structure's order.", "Our list of phases has no other structure of this formula, so none was compared.", "r²SCAN puts Cu's and Ag's filled d levels too high, so such a compound's gap is typically 0.6 to 1.1 eV too narrow, and can close."], "values": {"formation_energy_eV_per_atom": -1.04, "energy_above_hull_meV_per_atom": 0, "cohesive_energy_eV_per_atom": 3.98, "band_gap_eV": 1.44, "gap_is_direct": false, "least_direct_gap_eV": 1.48, "density_g_per_cm3": 4.15, "volume_Å3_per_atom": 24.78, "magnetic_order": "none", "dimensions_of_bonding": 3, "is_polar": false, "nearest_neighbours_Å": {"As–S": 2.26, "Cu–S": 2.34, "Ba–S": 3.08}, "neighbours": {"Ba1": "8 S at 3.08 to 3.37 Å", "Ba2": "8 S at 3.10 to 3.48 Å and 2 Cu at 3.40 Å", "Cu": "4 S (2 at 2.34, 1 at 2.36 and 1 at 2.38 Å) [CuS₄ tetrahedron, angles 100 to 129°]", "As1 and As2": "3 S at 2.26 to 2.33 Å [AsS₃ trigonal pyramid]", "S1": "1 As at 2.33 Å, 2 Cu at 2.34 Å and 2 Ba at 3.08 and 3.09 Å", "S2": "1 As at 2.30 Å, 2 Cu at 2.34 Å and 2 Ba at 3.10 and 3.48 Å", "S3 and S4": "1 As at 2.26 to 2.27 Å, 1 Cu at 2.36 to 2.38 Å (As–S–Cu 95 to 102°) and 3 Ba at 3.10 to 3.41 Å"}, "shortest_distances_of_other_pairs_Å": {"Ba–As": 3.68}, "lowest_mixture_of_other_formulas": [{"formula": "Ba2As2S5", "space_group": "Pca2_1", "share_of_atoms": 0.582, "formation_energy_eV_per_atom": -1.287, "structure_is_from": "the Materials Project"}, {"formula": "BaCu3S3", "space_group": "Pm-3n", "share_of_atoms": 0.262, "formation_energy_eV_per_atom": -0.911, "structure_is_from": "Alexandria"}, {"formula": "Cu9As4S12", "space_group": "R3", "share_of_atoms": 0.085, "formation_energy_eV_per_atom": -0.323, "structure_is_by_analogy": true}, {"formula": "CuAsS", "space_group": "Pnma", "share_of_atoms": 0.071, "formation_energy_eV_per_atom": -0.239, "structure_is_from": "the Materials Project"}], "energy_above_that_mixture_meV_per_atom": -8}, "structure": {"cell": {"a": 11.617, "b": 12.328, "c": 8.305}, "sites": [["Ba", "4g", 0.0047, 0.1687, 0], ["Ba", "4h", 0.1712, 0.5268, 0.5], ["Cu", "8i", 0.2381, 0.321, 0.2449], ["As", "4g", 0.2082, 0.5424, 0], ["As", "4h", 0.0097, 0.2239, 0.5], ["S", "4g", 0.2375, 0.7295, 0], ["S", "4h", 0.1886, 0.7777, 0.5], ["S", "8i", 0.0391, 0.3402, 0.2916], ["S", "8i", 0.1725, 0.9921, 0.2014]], "relaxed_in": "r²SCAN", "before_relaxation": {"source": "a guess, made by putting other elements into another crystal's structure, and relaxing or resizing it with learned potentials", "space_group": "Pbam", "cell": {"a": 11.607, "b": 12.325, "c": 8.315}, "sites": [["Ba", "4g", 0.0057, 0.1697, 0], ["Ba", "4h", 0.1723, 0.5271, 0.5], ["Cu", "8i", 0.2354, 0.3213, 0.2416], ["As", "4g", 0.2089, 0.54, 0], ["As", "4h", 0.008, 0.2245, 0.5], ["S", "4g", 0.2356, 0.7277, 0], ["S", "4h", 0.1899, 0.7785, 0.5], ["S", "8i", 0.0376, 0.3415, 0.2915], ["S", "8i", 0.171, 0.991, 0.2011]]}}, "notes_on_the_results": {"notes": ["Through its 8 S, Ba1 shares faces with 1 Ba and 1 As, edges with 4 Cu and 1 As, and corners with 10 Ba, 2 Cu and 3 As. Through its 8 S, Ba2 shares faces with 1 Ba, 2 Cu and 1 As, an edge with 1 As, and corners with 10 Ba, 4 Cu and 3 As. Through its 4 S, Cu shares a face with 1 Ba, edges with 2 Ba, and corners with 3 Ba, 2 Cu (Cu–S–Cu 120 to 129°) and 4 As. Through its 3 S, each As shares a face with 1 Ba, an edge with 1 Ba, and corners with 3 Ba and 4 Cu.", "The formation energy is relative to bcc Ba, fcc Cu, black As (not its usual form) and orthorhombic S₈.", "The relaxed crystal is itself among the listed phases, one built by analogy with a form of BaCuSbS₃.", "No moments survive from a start with parallel spins.", "The band gap is indirect, from the zone-boundary point k = (0, 0, 0.5) to Γ. The least direct gap lies at Γ. Here k is in the reciprocal axes of the conventional cell."]}, "run_times": {"relaxation_and_ground_state": ["The learned potential PET-MAD, first guess at the structure, which DFT may not use (48 atoms): 15 s on 4 vCPUs (AMD EPYC).", "r²SCAN single point, 2 runs (48 atoms): 18 s (12 k-points, spin-polarised) and 28 s (54 k-points) on 16 vCPUs.", "r²SCAN relaxation (48 atoms, 12 k-points, 5 steps): 27 s on 16 vCPUs (Intel Xeon).", "r²SCAN single point with band energies, 2 runs (48 atoms, 12 k-points): 35 s (bands at 15 k-points) and 82 s (bands at 47 k-points) on 16 vCPUs (Intel Xeon).", "Together these used 52 vCPU-minutes."]}}